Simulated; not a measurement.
{"material": "amorphous SiO₂/largely crystalline HfO₂ with an oxide layer of 50% La and 50% Y", "family": "dipole layers between amorphous silica and largely crystalline hafnia", "design": {"dopant": "Y", "codopant": "La", "share": 50}, "added_cations_1e14_per_cm2": {"La": 3.63, "Y": 3.63}, "method": "Learned potentials made this structure. NEP89 quenched the two films, and PET-MAD relaxed them, and then, with every mass set to 25 u, melted the middle of the stack at 5000 K, held it at 3200 K for 4.5 ps, cooled it to 1400 K in 9 ps and then to 100 K, and relaxed it. r²SCAN at 500 eV (PAW, Γ point, dipole correction) then relaxed it for up to 12 steps, towards 0.12 eV/Å. Atoms tagged 0 stayed where the potentials put them, and those tagged 2 moved as one body. The undoped stacks' and crystalline oxides' values were calculated beforehand in the DFT code, with the same PAW files. A threshold shift is the vacuum step of a blank, which is the same stack with a layer of HfO₂, less this stack's.", "check_against_measurements": "This method missed its check: for six elements, differences between mean shifts were 0.32 V off, where 0.25 was allowed and predicting no change gives 0.44. That supports a large change's direction, and not its size. The other quantities are unchecked. Measured with Y alone, in other stacks: −0.14 V for 0.1 nm of its oxide, and −0.22 V for 0.7 nm (Zheng et al., IEEE Transactions on Electron Devices, 2022).", "limits": "There is no silicon channel, gate metal or fixed charge, and the layer was put at the interface by hand. The potentials have no explicit long-range electrostatics. PET-MAD's energies favour large dipoles more than r²SCAN's do, so it probably exaggerates differences between layers. The slab's free faces can set its gap. The melt's height is fixed by an assumed volume for each oxide, which the added thickness mostly repeats.", "note": "This is one small glass. Its step scatters from glass to glass by 0.6 to 1.2 V, depending on the layer, so only the mean of many is a prediction. A state's shares are as the DFT code divides it among the atoms, and another division would give other shares.", "zero_of_the_shifts": "The blank only adds HfO₂ to HfO₂, which should shift nothing, yet its vacuum step lies 0.26 ± 0.05 V from that of the stack with no layer, for an unknown cause. So the zero of these shifts is unsure by about that much, and those from the blank were mostly more negative than the measured ones.", "threshold_shift_of_all_cells_V": {"mean": -0.47, "standard_error": 0.073, "cells": 127, "mean_from_the_stack_with_no_layer": -0.209}, "r2SCAN": {"vacuum_step_hafnia_less_silica_eV": -0.854, "slab_gap_eV": 4.339, "highest_filled_state_shares": {"O": 0.93, "Si": 0.0, "Hf": 0.03, "La": 0.02, "Y": 0.02}, "lowest_empty_state_shares": {"O": 0.4, "Si": 0.0, "Hf": 0.59, "La": 0.0, "Y": 0.01}, "threshold_shift_V": -0.836, "largest_force_left_eV_per_angstrom": 0.106, "dopants": {"La": {"effective_coordination_number": 6.02, "oxygen_bond_angstrom": 2.45, "share_of_its_oxygens_on_Si": 0.61, "share_of_its_oxygens_on_Hf": 0.43}, "Y": {"effective_coordination_number": 5.71, "oxygen_bond_angstrom": 2.281, "share_of_its_oxygens_on_Si": 0.11, "share_of_its_oxygens_on_Hf": 0.78}}, "Si_O_Si_bridges": 43, "oxygens_on_one_Si": 10, "O_O_bonds": 0}, "structure_from_the_learned_potentials": {"cell_angstrom": [10.5, 10.5, 29.0], "elements": "O O O O O O O O O Si O O Si Si O Si Si Si O O O O O O O Si O O O O O Si O O O O O O O O O O Si Si Si O Si O O O Si O O O Si Si O O Si Si Si O Si O Si Si O O Si O Si Si O Hf O O O O O O O Hf Hf O O O Hf Hf O Hf O O O Hf Hf O Hf O O O Hf O O O O O O Hf O O O O Hf O O Hf O Hf Hf O O O O Hf O Hf O O O O O Hf O Hf Hf O Hf Hf O Hf O Hf O O O La La La O O La O Y O O Y O Y O O O O Y O", "tags": "10010001001010111010110111011000110111100011001000000010111011111011000022212112122111212112221111111212121121222111112212211211122222122122212211111111111111111111", "positions_angstrom": [[2.729, 4.088, 11.404], [7.977, 2.748, 6.836], [0.426, 9.484, 7.418], [3.626, 9.058, 12.996], [2.584, 2.646, 5.708], [4.185, 0.449, 6.17], [9.515, 9.741, 5.232], [1.789, 5.929, 9.968], [2.039, 4.202, 7.735], [7.746, 1.691, 8.032], [1.001, 9.323, 13.404], [6.371, 1.012, 7.575], [3.296, 1.679, 9.071], [0.568, 9.525, 5.792], [7.477, 0.389, 14.856], [5.081, 4.324, 9.225], [2.348, 5.642, 11.492], [9.56, 9.828, 8.206], [6.815, 9.846, 10.213], [1.297, 8.131, 5.295], [8.407, 3.539, 11.494], [4.363, 0.591, 9.66], [8.597, 4.931, 5.595], [7.138, 5.679, 12.568], [7.373, 2.235, 9.494], [2.375, 2.536, 11.701], [0.085, 3.268, 6.207], [8.485, 5.864, 10.272], [5.231, 4.056, 10.824], [8.351, 9.051, 7.451], [9.152, 0.88, 8.036], [5.559, 10.349, 6.828], [3.818, 2.022, 12.278], [1.558, 5.685, 12.91], [2.138, 6.81, 7.47], [2.185, 1.891, 10.234], [9.455, 9.44, 9.759], [4.952, 3.998, 13.511], [8.758, 9.109, 12.231], [9.245, 4.48, 8.178], [2.243, 1.184, 7.861], [7.773, 6.522, 7.546], [8.437, 5.136, 11.774], [4.407, 8.036, 12.002], [9.147, 3.828, 6.67], [1.614, 5.299, 5.412], [5.058, 3.153, 12.188], [8.038, 7.598, 5.209], [1.598, 0.23, 5.459], [6.657, 4.666, 8.805], [1.607, 3.85, 6.216], [4.051, 5.562, 8.728], [10.165, 6.702, 6.575], [6.602, 9.758, 5.688], [7.617, 2.222, 11.078], [1.216, 6.734, 6.135], [2.885, 10.332, 15.108], [8.02, 7.525, 14.286], [5.273, 9.747, 9.622], [2.69, 1.112, 6.292], [6.702, 6.815, 13.654], [3.641, 6.603, 11.85], [8.324, 9.815, 10.886], [4.541, 8.632, 10.521], [2.434, 9.118, 14.176], [8.066, 5.465, 8.726], [4.281, 2.96, 8.693], [8.58, 0.928, 11.327], [8.619, 6.443, 6.173], [5.19, 9.317, 8.06], [2.451, 5.576, 8.483], [8.099, 9.102, 5.839], [5.44, 4.044, 21.974], [3.971, 7.544, 23.361], [2.675, 2.297, 23.736], [3.974, 4.781, 16.743], [5.117, 9.294, 23.787], [4.62, 0.553, 18.658], [4.036, 5.797, 19.704], [7.97, 4.045, 21.784], [9.545, 3.753, 17.858], [6.557, 5.794, 22.264], [1.306, 2.297, 22.261], [9.252, 9.12, 19.292], [9.879, 0.788, 18.114], [4.19, 7.644, 17.992], [1.308, 9.296, 22.259], [0.475, 3.902, 14.045], [10.369, 2.294, 23.788], [0.371, 2.427, 18.656], [9.274, 5.905, 19.189], [2.676, 9.299, 23.734], [2.674, 5.8, 23.735], [3.971, 0.544, 23.364], [0.071, 5.793, 17.522], [4.875, 2.1, 16.395], [2.77, 4.295, 19.774], [6.832, 3.934, 18.028], [1.615, 4.057, 18.04], [2.206, 3.438, 15.051], [8.087, 7.502, 19.659], [2.721, 7.546, 21.776], [0.266, 5.309, 15.524], [5.116, 5.793, 23.786], [9.773, 2.504, 14.715], [7.925, 5.797, 23.74], [1.418, 7.232, 18.022], [5.78, 2.177, 18.298], [0.19, 4.046, 21.974], [6.798, 2.265, 20.111], [0.192, 7.546, 21.974], [10.369, 9.296, 23.787], [9.222, 7.545, 23.366], [9.705, 9.969, 15.82], [1.72, 2.309, 20.203], [8.17, 4.081, 19.553], [5.684, 9.511, 16.439], [5.407, 9.169, 18.428], [3.97, 4.043, 23.364], [7.971, 0.546, 21.782], [2.251, 7.664, 14.873], [7.927, 2.297, 23.741], [7.972, 7.544, 21.782], [3.088, 2.976, 16.782], [1.506, 5.828, 20.203], [6.558, 2.296, 22.266], [1.508, 9.444, 19.775], [9.356, 2.353, 20.041], [6.872, 5.756, 20.098], [2.72, 0.546, 21.778], [5.443, 0.546, 21.974], [9.223, 0.544, 23.365], [0.192, 0.546, 21.97], [1.306, 5.797, 22.26], [2.873, 0.433, 19.651], [5.117, 2.294, 23.791], [6.559, 9.295, 22.264], [8.367, 0.498, 19.66], [5.445, 7.544, 21.973], [9.221, 4.045, 23.368], [7.926, 9.298, 23.739], [2.804, 7.495, 19.536], [2.718, 4.046, 21.78], [10.368, 5.796, 23.789], [5.844, 7.872, 12.715], [9.873, 0.408, 13.417], [10.392, 7.246, 14.109], [5.109, 0.462, 14.723], [9.605, 7.431, 16.796], [1.066, 2.394, 12.624], [3.652, 5.608, 14.626], [9.655, 5.238, 12.836], [8.679, 1.448, 16.288], [2.031, 1.324, 17.863], [6.326, 2.08, 12.054], [5.459, 5.798, 18.02], [3.962, 9.157, 19.971], [7.733, 8.757, 16.025], [7.283, 0.753, 17.965], [6.82, 9.345, 20.081], [6.922, 7.647, 18.019], [4.079, 3.098, 18.835], [0.306, 9.2, 17.659], [5.8, 6.431, 14.929]]}, "structure_after_r2SCAN": {"cell_angstrom": [10.5, 10.5, 29.0], "elements": "O O O O O O O O O Si O O Si Si O Si Si Si O O O O O O O Si O O O O O Si O O O O O O O O O O Si Si Si O Si O O O Si O O O Si Si O O Si Si Si O Si O Si Si O O Si O Si Si O Hf O O O O O O O Hf Hf O O O Hf Hf O Hf O O O Hf Hf O Hf O O O Hf O O O O O O Hf O O O O Hf O O Hf O Hf Hf O O O O Hf O Hf O O O O O Hf O Hf Hf O Hf Hf O Hf O Hf O O O La La La O O La O Y O O Y O Y O O O O Y O", "tags": "10010001001010111010110111011000110111100011001000000010111011111011000022212112122111212112221111111212121121222111112212211211122222122122212211111111111111111111", "positions_angstrom": [[2.722, 4.187, 11.241], [7.977, 2.748, 6.836], [0.426, 9.484, 7.418], [3.66, 9.257, 12.756], [2.584, 2.646, 5.708], [4.185, 0.449, 6.17], [9.515, 9.741, 5.232], [1.716, 6.008, 9.892], [2.039, 4.202, 7.735], [7.746, 1.691, 8.032], [1.021, 9.491, 12.983], [6.371, 1.012, 7.575], [3.309, 1.668, 9.068], [0.568, 9.525, 5.792], [7.423, 0.687, 14.535], [5.083, 4.336, 9.194], [2.304, 5.727, 11.388], [9.56, 9.828, 8.206], [6.847, 9.91, 10.191], [1.297, 8.131, 5.295], [8.416, 3.608, 11.429], [4.358, 0.568, 9.676], [8.597, 4.931, 5.595], [7.058, 5.618, 12.594], [7.343, 2.258, 9.481], [2.366, 2.658, 11.624], [0.085, 3.268, 6.207], [8.411, 5.948, 10.25], [5.234, 4.173, 10.79], [8.351, 9.051, 7.451], [9.152, 0.88, 8.036], [5.559, 10.349, 6.828], [3.807, 2.177, 12.24], [1.491, 5.793, 12.768], [2.138, 6.81, 7.47], [2.194, 1.903, 10.214], [9.47, 9.468, 9.769], [4.843, 4.227, 13.433], [8.747, 9.16, 12.248], [9.245, 4.48, 8.178], [2.243, 1.184, 7.861], [7.773, 6.522, 7.546], [8.356, 5.203, 11.729], [4.403, 8.06, 11.951], [9.147, 3.828, 6.67], [1.614, 5.299, 5.412], [5.028, 3.334, 12.163], [8.038, 7.598, 5.209], [1.598, 0.23, 5.459], [6.657, 4.666, 8.805], [1.607, 3.85, 6.216], [4.051, 5.562, 8.728], [10.165, 6.702, 6.575], [6.602, 9.758, 5.688], [7.588, 2.293, 11.065], [1.216, 6.734, 6.135], [2.735, 10.676, 14.71], [7.934, 7.51, 14.232], [5.315, 9.756, 9.608], [2.69, 1.112, 6.292], [6.631, 6.709, 13.74], [3.562, 6.691, 11.77], [8.34, 9.862, 10.895], [4.707, 8.551, 10.467], [2.396, 9.372, 13.853], [8.066, 5.465, 8.726], [4.3, 2.948, 8.696], [8.536, 0.989, 11.312], [8.619, 6.443, 6.173], [5.19, 9.317, 8.06], [2.451, 5.576, 8.483], [8.099, 9.102, 5.839], [5.351, 4.342, 21.514], [3.882, 7.843, 22.901], [2.586, 2.596, 23.276], [3.833, 4.911, 16.614], [5.028, 9.592, 23.327], [4.468, 0.737, 18.031], [4.014, 6.049, 19.248], [7.881, 4.344, 21.324], [9.43, 4.071, 17.483], [6.468, 6.092, 21.805], [1.217, 2.596, 21.801], [9.21, 9.43, 18.931], [9.692, 1.1, 17.678], [4.178, 7.889, 17.542], [1.219, 9.594, 21.799], [0.407, 4.178, 13.86], [10.28, 2.592, 23.328], [0.233, 2.708, 18.259], [9.22, 6.191, 18.842], [2.587, 9.597, 23.274], [2.585, 6.099, 23.275], [3.882, 0.842, 22.904], [0.076, 6.137, 17.256], [4.803, 2.369, 15.997], [2.737, 4.584, 19.303], [6.736, 4.124, 17.585], [1.515, 4.275, 17.636], [2.171, 3.694, 14.758], [8.046, 7.801, 19.227], [2.632, 7.844, 21.317], [0.288, 5.606, 15.288], [5.026, 6.092, 23.327], [9.706, 2.779, 14.499], [7.836, 6.095, 23.28], [1.436, 7.593, 17.62], [5.648, 2.405, 17.917], [0.101, 4.345, 21.515], [6.692, 2.527, 19.68], [0.102, 7.845, 21.514], [10.28, 9.594, 23.327], [9.132, 7.844, 22.907], [9.698, 10.263, 15.42], [1.569, 2.584, 19.77], [8.072, 4.366, 19.114], [5.617, 9.674, 15.94], [5.354, 9.433, 17.967], [3.88, 4.342, 22.905], [7.882, 0.844, 21.322], [2.217, 7.951, 14.606], [7.838, 2.596, 23.282], [7.883, 7.843, 21.322], [2.97, 3.086, 16.442], [1.43, 6.098, 19.713], [6.469, 2.594, 21.807], [1.453, 9.782, 19.372], [9.235, 2.638, 19.636], [6.799, 6.055, 19.612], [2.631, 0.845, 21.318], [5.354, 0.844, 21.514], [9.134, 0.843, 22.905], [0.103, 0.844, 21.51], [1.217, 6.096, 21.801], [2.824, 0.76, 19.2], [5.028, 2.593, 23.331], [6.47, 9.594, 21.804], [8.254, 0.763, 19.241], [5.356, 7.843, 21.513], [9.132, 4.344, 22.908], [7.837, 9.597, 23.279], [2.821, 7.767, 19.107], [2.629, 4.344, 21.32], [10.279, 6.094, 23.329], [5.672, 7.738, 12.876], [10.01, 0.69, 13.281], [10.308, 7.537, 13.84], [5.056, 0.696, 14.34], [9.616, 7.762, 16.498], [1.034, 2.584, 12.502], [3.492, 5.85, 14.542], [9.601, 5.44, 12.704], [8.452, 1.855, 15.955], [1.844, 1.516, 17.428], [6.295, 2.235, 12.055], [5.512, 6.086, 17.468], [3.92, 9.45, 19.527], [7.726, 9.103, 15.677], [7.101, 0.924, 17.57], [6.741, 9.629, 19.649], [6.927, 7.977, 17.574], [3.882, 3.049, 18.614], [0.289, 9.559, 17.317], [5.808, 6.305, 15.07]]}, "run_times": ["melt and quench of 2 cells with the learned potential PET-MAD, 64 runs (164 atoms): 2,555 to 6,030 s each on 4 vCPUs (AMD EPYC, Intel Xeon).", "r²SCAN relaxation, 128 runs (164 atoms): 91 to 1,056 s each on 16 vCPUs (AMD EPYC, Intel Xeon).", "HSE06 single point, 4 runs (164 atoms): 394 to 1,043 s each on 16 vCPUs (AMD EPYC, Intel Xeon)."]}